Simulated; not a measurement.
{"formula": "Be2(AsO4)(OH)·2H2O", "space_group": "P2_1/c", "property": "orbital make-up of the electronic states", "method": {"name": "r²SCAN+rVV10, with Löwdin's projections of the states", "program": "our DFT code", "known_error": "In our tests on 61 crystals, our DFT code and VASP agreed within 0.05 eV on a centre and 1 point on a share nine times in ten, but another choice of orbitals often changes a share by 10 to 60% of itself, and typically moves a centre by 0.1 eV, or by 0.3 for an early metal's d and 0.7 for a metal's p."}, "notes": ["Our DFT code projects the states on free atoms' orbitals, made orthogonal by Löwdin's method, and our own script averages over energy, so counts and shares are approximate.", "A shell's centre is the mean energy of the middle 80% of its filled states, over all its element's atoms, and its marks are the means around their 10% and 90% points. Its count includes its share of the bonds, so a formally empty shell has one too.", "What a shell has below the lowest energy that is counted, as in the 2s bands of N, O and F, is left out, so its count can be short.", "Energies are from the valence-band top, and states are counted down to −12 eV, or −17 for As 4s. A shell may have gaps between its marks, so its centre is a mean and needn't be a level. Weight in a distant band can pull a mark far out, and the centre too.", "The shares of the highest filled and the lowest empty state are means over any states that are degenerate with them. Those within 0.3 eV can differ, since a flatter band nearby can outweigh that state.", "The remaining notes are on the crystal's structure and ground state.", "The gap in r²SCAN+rVV10 is typically 20 to 30% too narrow, by our tests."], "caution": "Some of these results are doubtful; see the notes after them.", "structure": {"cell": {"a": 6.441, "b": 11.032, "c": 9.048, "beta": 117.18}, "sites": [["Be", "4e", 0.0806, 0.1949, 0.0515], ["Be", "4e", 0.3195, 0.0774, 0.6257], ["H", "4e", 0.2059, 0.0189, 0.9858], ["H", "4e", 0.2177, 0.1891, 0.7785], ["H", "4e", 0.3008, 0.6585, 0.759], ["H", "4e", 0.3186, 0.5422, 0.8691], ["H", "4e", 0.4258, 0.0854, 0.1246], ["As", "4e", 0.0771, 0.6153, 0.2057], ["O", "4e", 0.0793, 0.7425, 0.6387], ["O", "4e", 0.086, 0.6171, 0.3945], ["O", "4e", 0.1693, 0.0456, 0.4292], ["O", "4e", 0.222, 0.1969, 0.6738], ["O", "4e", 0.2683, 0.1001, 0.0307], ["O", "4e", 0.319, 0.5403, 0.2326], ["O", "4e", 0.4114, 0.5993, 0.8383]], "relaxed_in": "r²SCAN+rVV10", "starting_structure": "a measured one from the Crystallography Open Database"}, "values": {"filled_shells": {"H 1s": {"electrons_per_atom": 0.4, "centre_eV": -6.18, "lower_mark_eV": -7.2, "upper_mark_eV": -3.9}, "As 4s": {"electrons_per_atom": 0.5, "centre_eV": -8.29, "lower_mark_eV": -8.6, "upper_mark_eV": -6.7}, "As 4p": {"electrons_per_atom": 1.2, "centre_eV": -4.4, "lower_mark_eV": -5.8, "upper_mark_eV": -2.5}, "O 2p": {"electrons_per_atom": 5.0, "centre_eV": -2.58, "lower_mark_eV": -6.4, "upper_mark_eV": -0.4}}, "shares_within_0.3_eV_of_the_valence_band_top_percent": {"O 2p": 98, "the rest": 2}, "shares_within_0.3_eV_of_the_conduction_band_bottom_percent": {"As 4s": 19, "H 1s": 16, "O 2p": 15, "the rest": 49}, "shares_of_the_highest_filled_state_percent": {"O 2p": 98, "the rest": 1}, "shares_of_the_lowest_empty_state_percent": {"H 1s": 19, "As 4s": 19, "O 2p": 13, "the rest": 50}}, "ground_state": {"method": "r²SCAN+rVV10", "program": "our DFT code", "energy_above_hull_meV_per_atom": 0, "magnetic_order": "none"}, "notes_on_the_results": {"notes": ["The rest of the states lies in shells that aren't named, such as most elements' outer s, or in no orbital, as between the atoms. At the conduction-band bottom it is so large that the named shells are a poor description."]}, "run_times": {"this_property": ["Our DFT code, r²SCAN+rVV10 single point with density of states (60 atoms, 36 k-points, 315-point k-mesh for the density of states): 2.2 min on 16 vCPUs (Intel Xeon)."]}}